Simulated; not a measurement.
{"formula": "CsOH·3H2O", "space_group": "P2_1/c", "property": "band gap", "method": {"name": "HSE06, without phonons or spin–orbit coupling, but for the values that name the coupling", "program": "dft"}, "structure": {"cell": {"a": 8.597, "b": 5.923, "c": 12.125, "beta": 127.78}, "sites": [["Cs", "4e", 0.1822, 0.1578, 0.2428], ["O", "4e", 0.002, 0.7067, 0.0973], ["O", "4e", 0.2696, 0.6281, 0.4361], ["O", "4e", 0.3042, 0.5345, 0.111], ["O", "4e", 0.4957, 0.1831, 0.1369], ["H", "4e", 0.1129, 0.1207, 0.4807], ["H", "4e", 0.1152, 0.6448, 0.1048], ["H", "4e", 0.3013, 0.6491, 0.0518], ["H", "4e", 0.3419, 0.5129, 0.5102], ["H", "4e", 0.3532, 0.6577, 0.4073], ["H", "4e", 0.4294, 0.6295, 0.263], ["H", "4e", 0.4235, 0.1724, 0.6268]], "relaxed_in": "r²SCAN+rVV10", "starting_structure": "a measured one from the Crystallography Open Database"}, "values": {"band_gap_eV": 6.51, "gap_type": "direct", "valence_top_at": "Γ", "conduction_bottom_at": "Γ", "least_direct_gap_eV": 6.51, "band_gap_with_spin_orbit_eV": 6.51}, "ground_state": {"method": "r²SCAN+rVV10", "program": "dft", "energy_above_hull_meV_per_atom": 0, "band_gap_eV": 5.33, "magnetic_order": "none"}, "notes_on_the_results": {"notes": ["Spin–orbit coupling doesn't change the gap in r²SCAN on this structure, and so is taken not to change HSE06's.", "The remaining notes are on the crystal's structure and ground state.", "Its volume ends 6% smaller than in the measured structure from which it began. The calculation leaves out thermal and zero-point expansion."], "on_the_method": {"known_error": "In our tests on 19 crystals other than halides to which it gave over 6 eV, HSE06 missed the measured gap, mostly an edge of absorption, by 0.65 eV on average, and was usually too narrow."}}, "run_times": {"this_property": ["HSE06 single point with band energies (48 atoms, 12 k-points, bands at 7 k-points): 39 s on 16 vCPUs (AMD EPYC).", "r²SCAN single point, 2 runs (48 atoms): 7 s (24 k-points) and 13 s (80 k-points) on 16 vCPUs (AMD EPYC).", "r²SCAN single point with band energies, 2 runs (48 atoms, 24 k-points): 8 s (bands at 21 k-points) and 16 s (bands at 72 k-points) on 16 vCPUs (AMD EPYC).", "r²SCAN+SOC single point with band energies (48 atoms, 24 k-points, with a search for the band edges over many further k-points): 23 s on 16 vCPUs (AMD EPYC).", "Together these used 28 vCPU-minutes.", "Of these, the runs added for a study of the band edges with spin–orbit coupling (methods run: r²SCAN, r²SCAN+SOC) used 18 vCPU-minutes.", "A calculation may also rest on runs that weren't added for it."]}}